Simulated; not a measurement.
{"material": "amorphous SiO₂/largely crystalline HfO₂ with an oxide layer of 75% Ti and 25% Dy", "family": "dipole layers between amorphous silica and largely crystalline hafnia", "design": {"dopant": "Dy", "codopant": "Ti", "share": 75}, "added_cations_1e14_per_cm2": {"Dy": 1.81, "Ti": 5.44}, "method": "Learned potentials made this structure. NEP89 quenched the two films, and PET-MAD relaxed them, and then, with every mass set to 25 u, melted the middle of the stack at 5000 K, held it at 3200 K for 4.5 ps, cooled it to 1400 K in 9 ps and then to 100 K, and relaxed it. r²SCAN in our DFT code at 500 eV (PAW, Γ point, dipole correction) then relaxed it for up to 12 steps, towards 0.12 eV/Å. Atoms tagged 0 stayed where the potentials put them, and those tagged 2 moved as one body. The undoped stacks' and crystalline oxides' values were calculated beforehand in our DFT code, with the same PAW files. A threshold shift is the vacuum step of a blank, which is the same stack with a layer of HfO₂, less this stack's. The learned potential is poor for open 4f shells, so it melted Y in place of Dy, and only the DFT relaxation tells the two apart. There Dy is trivalent, with its 4f electrons held in the core, so their levels are left out of the gap.", "check_against_measurements": "This method missed its check: for six elements, differences between mean shifts were 0.32 V off, where 0.25 was allowed and predicting no change gives 0.44. That supports a large change's direction, and not its size. The other quantities are unchecked. Measured with Dy alone, in other stacks: about −0.25 V from a 1 nm cap, of which an unknown share reached the interface (Van Elshocht et al., Journal of Vacuum Science and Technology B 27, 209, 2009). Measured with Ti alone, in other stacks: about +0.25 V for 1 nm of its oxide (Maeng et al., Applied Physics Letters 96, 082905, 2010).", "limits": "There is no silicon channel, gate metal or fixed charge, and the layer was put at the interface by hand. The potentials have no explicit long-range electrostatics. PET-MAD's energies favour large dipoles more than r²SCAN's do, so it probably exaggerates differences between layers. The slab's free faces can set its gap. The melt's height is fixed by an assumed volume for each oxide, which the added thickness mostly repeats.", "note": "This is one small glass. Its step scatters from glass to glass by 0.6 to 1.2 V, depending on the layer, so only the mean of many is a prediction. A state's shares are as our DFT code divides it among the atoms, and another division would give other shares.", "caution": "Some of these results are doubtful; see the notes after them.", "zero_of_the_shifts": "The blank only adds HfO₂ to HfO₂, which should shift nothing, yet its vacuum step lies 0.26 ± 0.05 V from that of the stack with no layer, for an unknown cause. So the zero of these shifts is unsure by about that much, and those from the blank were mostly more negative than the measured ones. This layer's mean shift is negative from the blank and positive from the stack with no layer, so the calculation doesn't show which way it moves a threshold.", "threshold_shift_of_all_cells_V": {"mean": -0.011, "standard_error": 0.064, "cells": 127, "mean_from_the_stack_with_no_layer": 0.257}, "r2SCAN": {"vacuum_step_hafnia_less_silica_eV": -1.86, "slab_gap_eV": 3.277, "highest_filled_state_shares": {"Si": 0.04, "O": 0.95, "Hf": 0.0, "Ti": 0.01, "Dy": 0.0}, "lowest_empty_state_shares": {"Si": 0.0, "O": 0.23, "Hf": 0.05, "Ti": 0.71, "Dy": 0.01}, "threshold_shift_V": 0.594, "largest_force_left_eV_per_angstrom": 0.115, "dopants": {"Dy": {"effective_coordination_number": 5.55, "oxygen_bond_angstrom": 2.264, "share_of_its_oxygens_on_Si": 0.09, "share_of_its_oxygens_on_Hf": 0.82}, "Ti": {"effective_coordination_number": 4.08, "oxygen_bond_angstrom": 1.86, "share_of_its_oxygens_on_Si": 0.43, "share_of_its_oxygens_on_Hf": 0.48}}, "Si_O_Si_bridges": 40, "oxygens_on_one_Si": 16, "O_O_bonds": 0}, "structure_from_the_learned_potentials": {"cell_angstrom": [10.5, 10.5, 29.0], "elements": "Si O Si O O O O O O Si O O Si O O O Si O O O Si O O O Si O O O O O Si O Si Si Si Si Si Si O O O O O Si Si O O O Si O O Si O Si Si O O Si O Si O O O O Si O O O O O Si O O O O Hf O O O O Hf O O Hf O Hf Hf O O O O O Hf O Hf O Hf O Hf Hf Hf O Hf O Hf O Hf O Hf O O Hf O O Hf O Hf O O O O O O Hf Hf Hf Hf O O O O Hf O O O O O O O O O Hf O O O O O Ti O Dy O O O O O Ti Ti O Ti O Ti Ti O O O O Dy", "tags": "11010110011110111000000011111010111100011100100100101001100110111001000112222112122212121111211211121212221122211211221112111221122222221111221211111111111111111111111", "positions_angstrom": [[0.503, 4.752, 12.255], [8.574, 0.29, 12.369], [9.562, 9.841, 6.495], [0.514, 6.157, 11.422], [8.583, 8.67, 5.887], [10.122, 3.619, 11.465], [9.946, 1.198, 10.294], [3.155, 3.699, 8.051], [9.185, 4.072, 5.791], [4.76, 4.594, 10.851], [2.991, 10.023, 10.403], [10.434, 8.648, 12.032], [7.898, 8.316, 9.641], [2.905, 9.26, 7.783], [4.131, 7.806, 9.669], [5.735, 3.706, 9.86], [2.82, 8.782, 9.371], [1.441, 1.63, 7.486], [7.373, 2.01, 5.97], [2.531, 6.176, 7.5], [7.741, 3.559, 6.422], [5.068, 5.57, 7.78], [2.299, 7.861, 5.56], [6.284, 1.317, 8.242], [3.531, 9.994, 11.957], [1.425, 2.867, 9.774], [8.045, 9.878, 9.982], [5.2, 6.091, 11.573], [1.334, 1.628, 12.062], [8.574, 0.166, 7.512], [7.737, 7.086, 14.966], [7.752, 3.458, 8.077], [5.169, 7.664, 10.94], [6.787, 2.632, 9.163], [5.825, 3.091, 15.824], [8.489, 0.696, 10.796], [7.122, 0.737, 6.985], [2.515, 6.272, 5.883], [0.587, 4.054, 7.506], [2.426, 9.378, 13.011], [5.034, 1.632, 15.72], [3.559, 5.21, 9.945], [2.121, 0.061, 5.582], [1.067, 1.28, 5.917], [10.401, 5.488, 15.211], [4.037, 5.784, 5.406], [10.129, 0.573, 5.583], [1.424, 8.044, 9.8], [3.575, 5.255, 8.335], [0.416, 9.106, 7.007], [10.302, 4.981, 13.694], [7.108, 8.424, 6.586], [3.377, 6.887, 13.593], [5.492, 5.781, 6.22], [1.964, 9.177, 6.457], [6.725, 7.747, 10.578], [4.759, 8.861, 11.949], [1.657, 3.068, 8.222], [7.347, 8.009, 8.146], [0.432, 2.309, 10.92], [9.31, 7.567, 9.905], [6.373, 9.893, 6.427], [7.493, 7.958, 16.309], [4.452, 3.864, 12.249], [0.187, 7.609, 10.786], [0.985, 2.749, 5.208], [1.237, 5.369, 5.335], [7.501, 1.939, 10.439], [6.233, 7.219, 5.954], [6.572, 4.59, 5.894], [0.334, 4.105, 5.905], [8.394, 8.038, 13.803], [6.38, 6.495, 14.347], [2.327, 8.205, 21.971], [0.564, 3.271, 23.787], [4.076, 7.091, 22.258], [5.821, 5.685, 21.772], [0.72, 1.626, 19.794], [3.982, 1.571, 20.154], [7.58, 0.464, 23.723], [5.775, 0.098, 19.734], [4.072, 3.275, 23.785], [0.57, 0.462, 23.729], [4.069, 1.84, 22.26], [1.963, 4.149, 12.489], [0.576, 7.088, 22.265], [9.298, 5.229, 19.658], [7.568, 3.274, 23.782], [0.69, 4.351, 19.588], [9.43, 6.663, 18.281], [8.053, 0.695, 17.65], [9.3, 3.418, 18.386], [9.318, 4.424, 23.36], [3.998, 6.546, 16.433], [5.733, 5.823, 19.713], [2.314, 0.428, 21.775], [7.751, 7.9, 18.254], [5.461, 3.815, 17.285], [7.413, 2.748, 18.311], [2.318, 4.423, 23.36], [2.312, 0.193, 19.557], [5.82, 2.956, 21.965], [0.647, 8.051, 18.547], [4.068, 5.715, 23.726], [0.566, 1.838, 22.258], [4.082, 8.523, 23.786], [4.805, 5.414, 13.747], [0.647, 6.804, 20.176], [5.821, 4.425, 23.354], [7.575, 8.524, 23.784], [5.826, 8.208, 21.963], [4.007, 8.255, 17.507], [3.171, 8.88, 15.605], [9.319, 5.684, 21.779], [2.387, 5.525, 19.664], [7.268, 4.446, 19.398], [9.329, 9.676, 23.356], [9.329, 8.206, 21.971], [4.22, 4.36, 19.788], [0.667, 9.486, 19.926], [0.517, 4.444, 16.333], [0.58, 8.521, 23.792], [5.794, 7.25, 18.297], [4.099, 2.846, 18.512], [0.741, 2.987, 17.943], [7.571, 1.84, 22.254], [5.829, 9.673, 23.355], [7.618, 6.78, 20.129], [4.143, 9.53, 19.437], [5.823, 0.431, 21.772], [7.567, 5.716, 23.732], [7.576, 7.091, 22.259], [4.072, 0.464, 23.728], [2.317, 2.952, 21.975], [9.324, 0.431, 21.768], [2.312, 5.68, 21.776], [8.901, 6.023, 15.492], [9.593, 9.176, 17.72], [3.981, 6.833, 20.183], [7.388, 9.434, 19.515], [0.57, 5.713, 23.737], [2.327, 9.674, 23.36], [7.55, 1.65, 20.104], [9.318, 2.958, 21.966], [5.687, 1.503, 18.283], [10.441, 9.758, 14.855], [3.328, 4.562, 14.977], [2.582, 5.446, 16.271], [3.928, 0.972, 12.427], [3.014, 0.572, 15.884], [2.584, 4.166, 17.84], [2.371, 2.002, 14.538], [2.174, 9.395, 17.878], [2.182, 6.79, 18.083], [7.89, 0.021, 15.23], [2.295, 8.045, 14.248], [6.604, 0.519, 16.392], [5.345, 9.744, 16.948], [2.758, 2.456, 12.886], [1.15, 6.634, 15.299], [9.392, 9.434, 13.317], [9.485, 10.479, 16.297], [5.881, 3.928, 14.522], [7.292, 2.512, 16.244], [0.056, 1.297, 16.93], [2.594, 1.588, 17.89], [9.346, 0.28, 19.53]]}, "structure_after_r2SCAN": {"cell_angstrom": [10.5, 10.5, 29.0], "elements": "Si O Si O O O O O O Si O O Si O O O Si O O O Si O O O Si O O O O O Si O Si Si Si Si Si Si O O O O O Si Si O O O Si O O Si O Si Si O O Si O Si O O O O Si O O O O O Si O O O O Hf O O O O Hf O O Hf O Hf Hf O O O O O Hf O Hf O Hf O Hf Hf Hf O Hf O Hf O Hf O Hf O O Hf O O Hf O Hf O O O O O O Hf Hf Hf Hf O O O O Hf O O O O O O O O O Hf O O O O O Ti O Dy O O O O O Ti Ti O Ti O Ti Ti O O O O Dy", "tags": "11010110011110111000000011111010111100011100100100101001100110111001000112222112122212121111211211121212221122211211221112111221122222221111221211111111111111111111111", "positions_angstrom": [[0.537, 4.74, 12.168], [8.691, 0.32, 12.304], [9.562, 9.841, 6.495], [0.476, 6.092, 11.268], [8.583, 8.67, 5.887], [10.135, 3.554, 11.492], [10.004, 1.188, 10.22], [3.155, 3.699, 8.051], [9.185, 4.072, 5.791], [4.8, 4.633, 10.813], [3.059, 10.051, 10.347], [10.608, 8.618, 11.968], [7.957, 8.346, 9.607], [2.905, 9.26, 7.783], [4.252, 7.852, 9.619], [5.745, 3.71, 9.839], [2.906, 8.786, 9.349], [1.441, 1.63, 7.486], [7.373, 2.01, 5.97], [2.531, 6.176, 7.5], [7.741, 3.559, 6.422], [5.068, 5.57, 7.78], [2.299, 7.861, 5.56], [6.284, 1.317, 8.242], [3.648, 10.08, 11.874], [1.446, 2.897, 9.776], [8.048, 9.912, 9.942], [5.262, 6.136, 11.513], [1.408, 1.603, 12.025], [8.574, 0.166, 7.512], [7.836, 7.206, 14.834], [7.752, 3.458, 8.077], [5.272, 7.721, 10.897], [6.795, 2.632, 9.15], [5.976, 3.226, 15.683], [8.542, 0.718, 10.735], [7.122, 0.737, 6.985], [2.515, 6.272, 5.883], [0.587, 4.054, 7.506], [2.55, 9.532, 12.965], [5.168, 1.778, 15.604], [3.577, 5.244, 9.942], [2.121, 0.061, 5.582], [1.067, 1.28, 5.917], [10.504, 5.635, 15.108], [4.037, 5.784, 5.406], [10.129, 0.573, 5.583], [1.555, 7.986, 9.782], [3.575, 5.255, 8.335], [0.416, 9.106, 7.007], [10.424, 5.051, 13.625], [7.108, 8.424, 6.586], [3.452, 6.999, 13.485], [5.492, 5.781, 6.22], [1.964, 9.177, 6.457], [6.842, 7.757, 10.601], [4.863, 8.937, 11.888], [1.657, 3.068, 8.222], [7.347, 8.009, 8.146], [0.475, 2.281, 10.906], [9.406, 7.656, 9.809], [6.373, 9.893, 6.427], [7.624, 8.099, 16.165], [4.496, 3.926, 12.218], [0.272, 7.588, 10.7], [0.985, 2.749, 5.208], [1.237, 5.369, 5.335], [7.547, 1.961, 10.415], [6.233, 7.219, 5.954], [6.572, 4.59, 5.894], [0.334, 4.105, 5.905], [8.518, 8.129, 13.672], [6.463, 6.638, 14.235], [2.479, 8.365, 21.806], [0.716, 3.432, 23.622], [4.228, 7.252, 22.093], [5.973, 5.845, 21.607], [0.871, 1.795, 19.642], [4.139, 1.738, 19.996], [7.732, 0.625, 23.558], [5.932, 0.258, 19.575], [4.224, 3.436, 23.62], [0.722, 0.623, 23.564], [4.221, 2.001, 22.095], [2.016, 4.167, 12.356], [0.728, 7.249, 22.1], [9.446, 5.393, 19.5], [7.719, 3.435, 23.617], [0.837, 4.521, 19.445], [9.584, 6.822, 18.12], [8.215, 0.871, 17.507], [9.453, 3.573, 18.249], [9.47, 4.584, 23.195], [4.153, 6.651, 16.326], [5.887, 5.976, 19.551], [2.466, 0.588, 21.61], [7.905, 8.058, 18.097], [5.628, 3.968, 17.138], [7.572, 2.918, 18.154], [2.469, 4.584, 23.195], [2.466, 0.353, 19.4], [5.971, 3.116, 21.8], [0.791, 8.228, 18.394], [4.22, 5.876, 23.561], [0.717, 1.998, 22.093], [4.234, 8.684, 23.621], [4.896, 5.533, 13.654], [0.792, 6.973, 20.017], [5.972, 4.586, 23.189], [7.727, 8.684, 23.619], [5.978, 8.368, 21.798], [4.158, 8.374, 17.381], [3.317, 8.974, 15.503], [9.47, 5.844, 21.614], [2.534, 5.687, 19.505], [7.418, 4.611, 19.24], [9.48, 9.837, 23.19], [9.481, 8.366, 21.806], [4.375, 4.522, 19.626], [0.815, 9.654, 19.775], [0.641, 4.622, 16.24], [0.732, 8.681, 23.627], [5.951, 7.41, 18.149], [4.258, 3.002, 18.355], [0.89, 3.146, 17.808], [7.723, 2.0, 22.089], [5.98, 9.834, 23.19], [7.771, 6.944, 19.968], [4.29, 9.697, 19.299], [5.975, 0.592, 21.607], [7.718, 5.877, 23.567], [7.727, 7.251, 22.094], [4.224, 0.625, 23.563], [2.469, 3.112, 21.81], [9.476, 0.591, 21.603], [2.464, 5.84, 21.611], [8.984, 6.129, 15.364], [9.733, 9.348, 17.578], [4.128, 6.999, 20.005], [7.543, 9.604, 19.35], [0.722, 5.873, 23.572], [2.479, 9.834, 23.195], [7.697, 1.814, 19.947], [9.47, 3.119, 21.801], [5.848, 1.654, 18.131], [10.579, 9.862, 14.742], [3.411, 4.685, 14.872], [2.696, 5.594, 16.157], [4.066, 1.066, 12.297], [3.182, 0.671, 15.779], [2.725, 4.324, 17.717], [2.512, 2.106, 14.443], [2.324, 9.572, 17.731], [2.315, 6.96, 17.932], [8.031, 0.151, 15.122], [2.396, 8.172, 14.154], [6.746, 0.663, 16.27], [5.483, 9.886, 16.824], [2.849, 2.506, 12.771], [1.228, 6.797, 15.179], [9.569, 9.484, 13.2], [9.631, 10.648, 16.153], [6.007, 4.065, 14.385], [7.441, 2.648, 16.089], [0.216, 1.458, 16.789], [2.756, 1.746, 17.743], [9.499, 0.457, 19.364]]}, "notes_on_the_results": {"known_limit": "Where our DFT code holds a lanthanide's 4f shell in the core, it uses pslibrary's PAW files with an added f projector. That projector was set by agreement with VASP, so a repeat in VASP isn't wholly independent. "}, "run_times": ["melt and quench of 2 cells with the learned potential PET-MAD, 64 runs (167 atoms): 2,048 to 5,146 s each on 4 vCPUs (AMD EPYC, Intel Xeon).", "r²SCAN relaxation in our DFT code, 127 runs (167 atoms): 100 to 1,174 s each on 16 vCPUs (AMD EPYC, Intel Xeon).", "HSE06 single point in our DFT code, 4 runs (167 atoms): 507 to 1,115 s each on 16 vCPUs (AMD EPYC, Intel Xeon)."]}